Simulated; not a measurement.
{"formula": "Y2RuCu3Ga4", "space_group": "P-4m2", "property": "plasma frequency and Fermi velocity", "method": {"name": "r²SCAN", "program": "The DFT code and BoltzTraP2 26.3.1", "known_error": "In our tests on 28 metals, its plasma frequencies missed the measured ones by 13% in the median and were mostly too high, most of all in the magnets Fe and FeSn, at 1.7 and 2.6 times the measured."}, "notes": ["BoltzTraP2 interpolated the bands from 315 irreducible k-points. The sums over the Fermi surface are at 300 K, without spin–orbit coupling. The plasma frequency is Drude's, unscreened. All electrons are taken to have one mean free path λ, which isn't calculated. Correlations that make electrons heavier are left out."], "values": {"plasma_frequency_eV": 4.04, "rms_fermi_velocity_1e5_m_per_s": 5.28, "resistivity_times_mean_free_path_1e-16_ohm_m2": 17.0, "lowest_plasma_frequency_eV": 2.22, "highest_plasma_frequency_eV": 4.69, "resistivity_times_mean_free_path_along_best_axis_1e-16_ohm_m2": 12.8, "resistivity_times_mean_free_path_along_worst_axis_1e-16_ohm_m2": 48.7}, "structure": {"cell": {"a": 4.045, "c": 10.33}, "sites": [["Y", "2g", 0, 0.5, 0.2536], ["Ru", "1a", 0, 0, 0], ["Cu", "1b", 0.5, 0.5, 0], ["Cu", "2g", 0, 0.5, 0.6342], ["Ga", "1c", 0.5, 0.5, 0.5], ["Ga", "1d", 0, 0, 0.5], ["Ga", "2g", 0, 0.5, 0.8654]], "relaxed_in": "r²SCAN", "starting_structure": "a calculated one from the Alexandria database"}, "ground_state": {"method": "r²SCAN", "program": "dft", "energy_above_hull_meV_per_atom": 15, "magnetic_order": "none"}, "notes_on_the_results": {"notes": ["The plasma frequency is 4.69 eV in the ab plane and 2.22 along c, with a root mean square of 4.04. On their own k-mesh, these sums have 0.38 states per eV and atom at the Fermi level.", "The resistivity times λ is 12.8 × 10⁻¹⁶ Ω m² in the ab plane and 48.7 along c, with a harmonic mean of 17.0."]}, "run_times": {"this_property": ["r²SCAN single point with band energies (10 atoms, 256 k-points, bands at 56 k-points): 26 s on 4 vCPUs (AMD EPYC).", "r²SCAN single point with band energies, 4 runs (10 atoms, 256 k-points): from 14 s (bands at 135 k-points) to 24 s (bands at 320 k-points) on 16 vCPUs (AMD EPYC), summing to 80 s.", "BoltzTraP2, band interpolation and Boltzmann transport, 3 runs (10 atoms): from 4 s (7 bands, 56 irreducible k-points) to 6 s (8 bands, 315 irreducible k-points) on 4 vCPUs (AMD EPYC), summing to 15 s.", "Together these used 24 vCPU-minutes."]}}